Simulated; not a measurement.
{"series": "Ions by the loss of C2H4 from MCl3(C2H4), in the gas", "what_changes": "the central atom, M", "about": "These values are gathered from the members' own records, and the series may have further members that aren't given here. A pair of members is compared in the methods that have both. The methods disagree on it if two put it in opposite orders, each by more than any stated margin, and it's otherwise too close to tell if one is within that margin. Signs are counted likewise. A percentage is null where the mean size is within the margin. Agreement between methods doesn't show that they're right.", "quantities": [{"quantity": "the threshold at 0 K of dissociative ionisation, in eV", "methods_and_checks": ["A threshold is the least energy that an electron has to bring for the parts at rest, with no barrier or resonance calculated, and a negative one means that the step gives out energy. Single points in PySCF, in a triple-zeta basis with diffuse functions (quadruple zeta for CCSD(T)), on ωB97X-D3(BJ) structures, with a shared spin–orbit shift and, unless the value is vertical, zero-point energy. A member may never have been made. Each ion has the lowest form that any start reached. Other isomers weren't searched for, and may lie lower. The check that follows covers only the members that are marked as within it. On 16 measured thresholds of dissociative ionisation (of halomethanes, three hydrides and three carbonyls), ωB97M-V is off by a mean of 0.25 eV (2.1%), which passes the limit of 3% that was set beforehand, as do its trends."], "members": [{"member": "e⁻ + ScCl3(C2H4) → ScCl3⁺ + C2H4 + 2 e⁻", "ωB97M-V": 11.76, "PBE0-D3(BJ)": 11.56, "r²SCAN-D4": 11.49, "B2GP-PLYP-D3(BJ)": 11.83, "CCSD(T)": 11.95}, {"member": "e⁻ + YCl3(C2H4) → YCl3⁺ + C2H4 + 2 e⁻", "ωB97M-V": 11.41, "PBE0-D3(BJ)": 11.2, "r²SCAN-D4": 11.13, "B2GP-PLYP-D3(BJ)": 11.47, "CCSD(T)": 11.53}, {"member": "e⁻ + LaCl3(C2H4) → LaCl3⁺ + C2H4 + 2 e⁻", "ωB97M-V": 10.8, "PBE0-D3(BJ)": 10.61, "r²SCAN-D4": 10.53, "B2GP-PLYP-D3(BJ)": 10.86, "CCSD(T)": 10.87}, {"member": "e⁻ + AlCl3(C2H4) → AlCl3⁺ + C2H4 + 2 e⁻", "ωB97M-V": 11.96, "PBE0-D3(BJ)": 11.81, "r²SCAN-D4": 11.7, "B2GP-PLYP-D3(BJ)": 11.93, "CCSD(T)": 12.04}], "agreement": {"margin": 0.05, "all methods": {"on_each_member's_sign": {"agree": 4, "disagree": 0}, "on_each_pair's_order": {"agree": 6, "disagree": 0}}, "PBE0-D3(BJ) against ωB97M-V": {"on_each_member's_sign": {"agree": 4, "disagree": 0}, "on_each_pair's_order": {"agree": 6, "disagree": 0}, "mean_difference": -0.188, "mean_absolute_difference_as_percent_of_the_mean_size": 1.6, "mean_absolute_difference_in_changes_between_members_as_percent_of_their_mean_size": 5.0}, "r²SCAN-D4 against ωB97M-V": {"on_each_member's_sign": {"agree": 4, "disagree": 0}, "on_each_pair's_order": {"agree": 6, "disagree": 0}, "mean_difference": -0.27, "mean_absolute_difference_as_percent_of_the_mean_size": 2.4, "mean_absolute_difference_in_changes_between_members_as_percent_of_their_mean_size": 1.6}, "B2GP-PLYP-D3(BJ) against ωB97M-V": {"on_each_member's_sign": {"agree": 4, "disagree": 0}, "on_each_pair's_order": {"agree": 6, "disagree": 0}, "mean_difference": 0.04, "mean_absolute_difference_as_percent_of_the_mean_size": 0.5, "mean_absolute_difference_in_changes_between_members_as_percent_of_their_mean_size": 7.8}, "CCSD(T) against ωB97M-V": {"on_each_member's_sign": {"agree": 4, "disagree": 0}, "on_each_pair's_order": {"agree": 6, "disagree": 0}, "mean_difference": 0.115, "mean_absolute_difference_as_percent_of_the_mean_size": 1.0, "mean_absolute_difference_in_changes_between_members_as_percent_of_their_mean_size": 10.4}}}, {"quantity": "the threshold at 0 K of dissociative attachment, with the electron on what remains, in eV", "methods_and_checks": ["A threshold is the least energy that an electron has to bring for the parts at rest, with no barrier or resonance calculated, and a negative one means that the step gives out energy. Single points in PySCF, in a triple-zeta basis with diffuse functions (quadruple zeta for CCSD(T)), on ωB97X-D3(BJ) structures, with a shared spin–orbit shift and, unless the value is vertical, zero-point energy. A member may never have been made. Each ion has the lowest form that any start reached. Other isomers weren't searched for, and may lie lower. Thresholds of attachment aren't checked against measurements."], "members": [{"member": "e⁻ + ScCl3(C2H4) → ScCl3⁻ + C2H4", "ωB97M-V": -1.1, "PBE0-D3(BJ)": -1.03, "r²SCAN-D4": -0.99, "B2GP-PLYP-D3(BJ)": -0.9, "CCSD(T)": -0.87}, {"member": "e⁻ + YCl3(C2H4) → YCl3⁻ + C2H4", "ωB97M-V": -0.64, "PBE0-D3(BJ)": -0.74, "r²SCAN-D4": -0.78, "B2GP-PLYP-D3(BJ)": -0.66, "CCSD(T)": -0.74}, {"member": "e⁻ + LaCl3(C2H4) → LaCl3⁻ + C2H4", "ωB97M-V": -0.67, "PBE0-D3(BJ)": -0.79, "r²SCAN-D4": -0.83, "B2GP-PLYP-D3(BJ)": -0.71, "CCSD(T)": -0.82}, {"member": "e⁻ + AlCl3(C2H4) → AlCl3⁻ + C2H4", "ωB97M-V": -0.67, "PBE0-D3(BJ)": -0.84, "r²SCAN-D4": -0.89, "B2GP-PLYP-D3(BJ)": -0.78, "CCSD(T)": -0.82}], "agreement": {"margin": 0.05, "all methods": {"on_each_member's_sign": {"agree": 4, "disagree": 0}, "on_each_pair's_order": {"agree": 1, "disagree": 0, "too_close_to_tell": 5}}, "PBE0-D3(BJ) against ωB97M-V": {"on_each_member's_sign": {"agree": 4, "disagree": 0}, "on_each_pair's_order": {"agree": 3, "disagree": 0, "too_close_to_tell": 3}, "mean_difference": -0.08, "mean_absolute_difference_as_percent_of_the_mean_size": 14.9, "mean_absolute_difference_in_changes_between_members_as_percent_of_their_mean_size": 53.6}, "r²SCAN-D4 against ωB97M-V": {"on_each_member's_sign": {"agree": 4, "disagree": 0}, "on_each_pair's_order": {"agree": 3, "disagree": 0, "too_close_to_tell": 3}, "mean_difference": -0.102, "mean_absolute_difference_as_percent_of_the_mean_size": 20.5, "mean_absolute_difference_in_changes_between_members_as_percent_of_their_mean_size": 73.2}, "B2GP-PLYP-D3(BJ) against ωB97M-V": {"on_each_member's_sign": {"agree": 4, "disagree": 0}, "on_each_pair's_order": {"agree": 3, "disagree": 0, "too_close_to_tell": 3}, "mean_difference": 0.0075, "mean_absolute_difference_as_percent_of_the_mean_size": 12.0, "mean_absolute_difference_in_changes_between_members_as_percent_of_their_mean_size": 68.8}, "CCSD(T) against ωB97M-V": {"on_each_member's_sign": {"agree": 4, "disagree": 0}, "on_each_pair's_order": {"agree": 1, "disagree": 0, "too_close_to_tell": 5}, "mean_difference": -0.0425, "mean_absolute_difference_as_percent_of_the_mean_size": 20.5, "mean_absolute_difference_in_changes_between_members_as_percent_of_their_mean_size": 86.2}}}]}